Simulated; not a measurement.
{"formula": "CsKUCl6", "space_group": "P-31c", "property": "magnetic ground state among collinear orders", "method": {"name": "r²SCAN+U (U = 1 eV on uranium)", "program": "dft", "known_error": "On oxides and halides of Ce and uranium we have tested it on only two measured magnets, which are too few to give its error."}, "notes": ["The moments are spins alone, and a site's is that within a sphere whose radius is about 0.4 of its atom's shortest bond.", "The values with spin–orbit coupling rest on a further run, with no atom moved and the spins started along c. All the others leave it out. A small change in an actinide's spin doesn't show that the coupling matters little.", "The moments on uranium are the spins alone, without the orbital moment, which opposes the spin and is usually as large or larger. The real moments on uranium, and their order, may be quite different, or they may vanish.", "This is the lowest state found from seven collinear starts.", "In our tests on UO₂, CeO₂ and CeF₃, the gap in r²SCAN+U was about 1 to 3 eV too narrow (against the measured gaps in Chen and Kaltsoyannis, J. Phys. Chem. C 126, 11426, 2022; Lukens et al., Chemical Science, 2023; and Itoh et al., Journal of Luminescence, 2009).", "With spin–orbit coupling a gap in r²SCAN+U is usually too narrow, so it needn't be nearer the real one than the gap without."], "caution": "Some of these results are doubtful; see the notes after them.", "values": {"magnetic_order": "ferromagnetic", "kind_of_order_is_decided_in_this_method": false, "net_moment_μB_per_formula_unit": 2.0, "magnetisation_T": 0.064, "site_moments_μB": {"U": 1.89}, "with_spin_orbit": {"sizes_of_spin_moments_μB": {"U": 1.77}, "net_spin_moment_μB_per_formula_unit": 1.9}, "without_it_on_the_same_k_points": {"sizes_of_spin_moments_μB": {"U": 1.89}, "net_spin_moment_μB_per_formula_unit": 2.0}}, "structure": {"cell": {"a": 7.737, "c": 14.043}, "sites": [["Cs", "2b", 0, 0, 0], ["K", "2c", "1/3", "2/3", 0.25], ["U", "2d", "2/3", "1/3", 0.25], ["Cl", "12i", 0.048, 0.3961, 0.641]], "relaxed_in": "r²SCAN+U (U = 1 eV on uranium)", "starting_structure": "a calculated one from the Alexandria database"}, "ground_state": {"method": "r²SCAN+U", "program": "dft", "energy_above_hull_meV_per_atom": 29}, "notes_on_the_results": {"notes": ["The magnetic order is undecided, since the lowest states are too close to rank with confidence. One of them has opposed spins and no net moment, and the values are for another. The spins lie 7.7 Å or more apart and hardly couple, so they would be paramagnetic at all but the lowest temperatures.", "The electrons with a U may settle in several states, and this is the lowest that a search found in this cell."]}}